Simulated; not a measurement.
{"formula": "TlTiSnCl6", "space_group": "C2/c", "property": "refractive index and optical absorption", "method": {"name": "r²SCAN+U+rVV10 by independent particles, moved to HSE06's gap, without excitons, local fields, phonons or spin–orbit coupling", "program": "dft", "known_error": "We have no test on magnets, and in our tests on 54 other crystals with direct gaps over 1.2 eV, it missed the refractive index measured below the gap by 3% on average."}, "notes": ["In a magnet one shift for all transitions is crude, and those within an ion's own shell, which colour many such crystals, are missing. If p, d or f levels of Tl form a band edge, spin–orbit coupling mixes them, which can brighten a weak or forbidden transition, though not one that parity forbids, and can shrink the spread between polarisations.", "The onsets share the error of HSE06's gap. In our tests on 44 magnetic insulators of 3d metals, HSE06 missed the measured gap, mostly an edge of absorption, by 0.7 eV on average, and was usually too wide.", "Coordinates of k are in the reciprocal axes of the conventional cell.", "The remaining notes are on the crystal's structure and ground state.", "In our tests on five chlorides and bromides, the gap in r²SCAN with a U was up to 1.5 eV too narrow.", "r²SCAN+U+rVV10 can choose the wrong magnetic order, or give one to a crystal that really has none.", "A U can give moments to a compound with one d electron that really has none, as it does the metal SrVO₃, and VO₂, whose ions really pair.", "With a U, an order of the d orbitals can distort a crystal far more than it really does."], "caution": "Some of these results are doubtful; see the notes after them.", "structure": {"cell": {"a": 7.5, "b": 11.019, "c": 12.665, "beta": 92.72}, "sites": [["Tl", "4a", 0, 0, 0], ["Ti", "4e", 0, 0.338, 0.25], ["Sn", "4e", 0, 0.6916, 0.25], ["Cl", "8f", 0.1443, 0.4963, 0.8557], ["Cl", "8f", 0.179, 0.1899, 0.3564], ["Cl", "8f", 0.223, 0.3327, 0.1222]], "relaxed_in": "r²SCAN+U+rVV10 (U = 1.4 eV on Ti)", "starting_structure": "a calculated one from the Alexandria database"}, "values": {"refractive_index_at_long_wavelengths": 1.98, "electronic_permittivity": 3.92, "refractive_index_at_589_nm": 2.07, "refractive_index_at_589_nm_by_polarisation": {"at 14° from c": 1.99, "along b": 2.01, "at 11° from a": 2.2}, "birefringence_at_long_wavelengths": 0.155, "birefringence_at_589_nm": 0.21, "abbe_number": null, "onset_of_direct_absorption_at_1_per_μm_eV": 2.68, "onset_above_band_gap_eV": 0.16, "onset_of_direct_absorption_at_10_per_μm_eV": 3.5, "direct_absorption_at_589_nm_per_μm": 0, "efficiency_of_an_ideal_solar_cell_0.5_μm_thick_by_direct_absorption_percent": 6.6}, "ground_state": {"method": "r²SCAN+U+rVV10", "program": "dft", "energy_above_hull_meV_per_atom": 44, "magnetic_order": "ferromagnetic", "kind_of_order_is_decided_in_this_method": false}, "notes_on_the_results": {"notes": ["Every transition is moved up by 0.90 eV, which makes the least direct gap 2.59 eV, as in HSE06. The band gap in HSE06 is 2.52 eV, and without phonons nothing is absorbed between the two.", "The transition across r²SCAN+U+rVV10's least direct gap, at a point near k = (0.2, 1, −0.17), is weak: its Kane energy 2|p|²/m is 0.03 eV, as a mean over polarisations. The first transition at that point whose mean Kane energy is 1 eV or more lies 2.28 eV higher.", "Some polarisation reaches 1 per μm at 2.62 eV, but from 3.03 to 3.32 eV none does, and only at 3.57 eV do they all. The first polarisation lies along b and the last nearly perpendicular to the ab plane, 90° apart. In between, the strongest absorption falls back to 0.00 per μm, at 3.18 eV.", "Up to 10 eV, the mean ε₂, smoothed by 0.1 eV, has peaks of 0.38 at 2.8 eV, 1.2 at 3.6 eV, 4.8 at 6.3 eV and 5.1 at 7.1 eV.", "The mean index rises by 0.0983 from 656 to 486 nm, for an Abbe number of 10.9, which doesn't count, since the crystal absorbs at or near those wavelengths.", "Sunlight (AM1.5G) offers 6.0 mA/cm² above the band gap of 2.52 eV, of which a film 500 nm thick on a mirror, with no reflection at its front, absorbs 3.3 by direct transitions. With only the radiative loss of a perfect absorber with that gap, a film's efficiency would be 6.6%.", "A weaker band lies below the main absorption, and the onset at 1 per μm may be either's.", "The remaining notes are on the crystal's structure and ground state.", "The crystal's relaxation moved far from the starting structure.", "The crystal's relaxation began in space group P-31c with 18 atoms in the primitive cell, and didn't keep that symmetry.", "The magnetic order is undecided, since the lowest states are too close to rank with confidence.", "The gap depends on the order: in r²SCAN+U+rVV10 and on the same k-points, another state, with opposed spins and no net moment, has a gap that is 0.15 eV wider."]}, "run_times": {"this_property": ["HSE06 single point with band energies (18 atoms, 18 k-points, bands at 6 k-points, spin-polarised): 80 s on 16 vCPUs (Intel Xeon).", "r²SCAN+U+rVV10 single point with independent-particle optics (18 atoms, 96 k-points, 48-point k-mesh for the optics, 184 bands, k·p interpolation between the k-points, spin-polarised): 1.9 min on 16 vCPUs (Intel Xeon).", "r²SCAN+U+rVV10 single point with independent-particle optics (18 atoms, 96 k-points, 1 k-point for the optics, 44 empty bands, spin-polarised): 1.9 min on 16 vCPUs (Intel Xeon).", "Together these used 82 vCPU-minutes."]}}